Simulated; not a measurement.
{"formula": "Nb6RhSb", "space_group": "Pm-3", "property": "optical response and colour of a metal", "method": {"name": "r²SCAN", "program": "dft", "known_error": "In our tests on 21 metals, its reflectance near 633 nm missed the measured one by 4 percentage points in the median, but by 19 to 28 in copper, TiN and AuAl₂, and in an earlier test by 38 in VN."}, "notes": ["The spectrum is that of independent particles, without local fields or spin–orbit coupling. The free electrons' damping isn't calculated, but taken as 0.1 eV. The transitions between bands are smeared by 0.1 eV, and their lifetimes, which would smooth peaks and dips, are left out.", "A reflectance is a flat surface's at normal incidence, and the colour is that of its mirror reflection in daylight. They and ε are means over polarisations. The film is free-standing and has that mean ε, and the sunlight is AM1.5G. The sphere is far smaller than the wavelength, and a value for a range is a mean over photon energy.", "These are the figures of the magnetic order that is given, and can change much with that order. The plasma energy and colour can be far off if the moments are false.", "The lowest plasmon is taken as the first energy at which ε₁ rises through zero with an ε₂ under 2, or under 5 if that zero is sharp. The strongest peak of energy loss can lie far higher. Over 8 eV ε₁ often grazes zero, so the plasmon can be many eV wide, and another zero could have counted. Its energy hasn't been tested against measurement."], "caution": "The crystal's structure or ground state is in some doubt; see the notes after the results.", "values": {"unscreened_plasma_energy_of_free_electrons_eV": 2.94, "lowest_plasmon_eV": 20.4, "interband_onset_eV": null, "reflectance_percent": {"450 nm": 61, "550 nm": 65, "633 nm": 69, "650 nm": 69}, "permittivity_at_633_nm": {"ε1": -12, "ε2": 36}, "interband_ε2": {"0.5 eV": 111, "0.75 eV": 68, "1 eV": 44, "1.25 eV": 58, "1.5 eV": 61, "2 eV": 34, "3 eV": 17, "5 eV": 10}, "plasmonic_quality_−ε1/ε2_at_633_nm": 0.34, "colour_CIELAB": {"L*": 85, "a*": 1, "b*": 4, "C*": 4}, "sunlight_absorbed_by_an_opaque_piece_percent": 33, "daylight_through_a_10_nm_film_percent": 14, "absorption_of_a_small_sphere_in_water_um2_per_um3": {"400 to 700 nm": 11, "700 to 1350 nm": 2.5}, "mean_interband_ε2_from_800_to_2500_nm": 63}, "structure": {"cell": {"a": 5.217}, "sites": [["Nb", "6f", 0.2444, 0, 0.5], ["Rh", "1a", 0, 0, 0], ["Sb", "1b", 0.5, 0.5, 0.5]], "relaxed_in": "r²SCAN", "starting_structure": "a calculated one from the Open Quantum Materials Database"}, "ground_state": {"method": "r²SCAN", "program": "dft", "energy_above_hull_meV_per_atom": 93, "magnetic_order": "ferromagnetic"}, "notes_on_the_results": {"notes": ["The mean ε₁ first rises through zero at 0.93 eV, but with an ε₂ of 49 that is too damped to count as a plasmon. The lowest zero that is sharp, or has little loss, is the plasmon at 20.40 eV.", "Up to 8 eV, the mean ε₂ of the transitions between bands has a local peak of 65 at 1.4 eV. It is already over 1 at 0.3 eV, the lowest energy that is looked at, so no onset is given. A clear window, in which it stays under 1 just above the plasmon, is looked for only where the plasmon lies under 5 eV.", "The absorption of a small sphere of it in water has no strong, clear peak between 0.5 and 5 eV, but rises to 52 μm² per μm³ by 5 eV. The sphere's plasmon needs ε₁ near −3.5 and a small ε₂.", "The remaining notes are on the crystal's structure and ground state.", "DFT often gives a metal weak moments that the real one lacks, so this one's may not be real."]}, "run_times": {"this_property": ["r²SCAN single point with independent-particle optics (8 atoms, 686 k-points, 136 bands, k·p interpolation between the k-points, spin-polarised): 96 s on 4 vCPUs (AMD EPYC)."]}}